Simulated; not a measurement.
{"fragment": "CH3CCH2", "formula": "C3H5", "face": "C49-TiSi₂(021)", "about": "Part of a network of reactions for the thermal atomic layer deposition of TiSi2 on itself. The slab was cut from the crystal at rev-vdW-DF2's lattice (a = 3.537, b = 13.585, c = 3.572 Å), and is 8.6 Å thick, with its lowest 56% of atoms held and Si outermost. In rev-vdW-DF2 it had the lowest surface energy, by only 0.1%, of 34 endings of 9 low-index faces that aren't polar, each in its smallest cell, at chemical potentials midway between those of the film's equilibria with its two neighbouring solids. In rev-vdW-DF2's tests of this slab with Cl, CO and an adatom, a finer k-mesh than the energies' moved an energy of adsorption by up to 0.010 eV (0.7%), a wider cell (where the site was the same) by 0.01 eV (0.8%), and more held layers by 0.04 eV (3.3%), where the percentages are of those energies' mean size. By rev-vdW-DF2's static energies this ending would take up more Si even at the film's Si-poor limit, so a lone fragment here binds to a face that would probably be partly covered. The solid TiSi2 of a cycle's reactions is the usual form, against which this one's static energy is -0.015 eV an atom in rev-vdW-DF2. The film is taken to be this form of the crystal, though it may grow in another, or be amorphous.", "method": "Plane-wave PAW DFT. rev-vdW-DF2 made the structures and vibrations, from starts that learned potentials proposed, and r²SCAN+rVV10, optB88-vdW and RPBE are single points on those structures. optB88-vdW is close kin to rev-vdW-DF2, so their agreement shows little, and RPBE has no dispersion, so it binds large fragments too weakly. A star marks what is adsorbed. Each fragment is alone in its cell on a clean face, where a film that grows is crowded and rough. Energies are electronic, with no zero-point energy unless they say so. The slab is Ti30Si60, with its lowest 50 atoms held, in a cell of 1.36 nm² by 25 Å, with a dipole correction. Its k-mesh is 2×2 shifted for structures and 3×3 for energies, which are extrapolated from a Gaussian smearing of 0.2 eV. Each energy had a search for lower electronic states. rev-vdW-DF2's also tested for a magnet, and the other methods have spin only where it found one. Free molecules and solids were relaxed in rev-vdW-DF2 too, in cells and meshes of their own, and each method has one cutoff for them and the slab. Atoms count as bonded within 1.22 times the sum of their covalent radii plus 0.1 Å, and hollows of different stacking aren't told apart. Wavenumbers are with the slab held still, so by the reduced mass the stretch of a bond to one of its atoms is too low, by up to about half where that atom is much the lighter.", "search": "The learned potential PET-MAD relaxed 112 starts, which were made by docking it at random sites. It then tried 64 changes to the lowest. Another learned potential relaxed 144 more starts. DFT relaxed 5 of the proposed structures.", "known_errors": ["Against 9 binding energies of H, O and small molecules on Ru, Rh and Ir, derived from measurements, the mean absolute error was 0.33 eV (29% of the mean size) in rev-vdW-DF2, 0.49 (43%) in r²SCAN+rVV10, 0.33 (29%) in optB88-vdW and 0.29 (25%) in RPBE. In rev-vdW-DF2, all of them were too strong. RPBE's error is mostly that of NH₃ and two alkanes, which it binds too weakly or not at all. In rev-vdW-DF2, 7 differences between them of over 0.2 eV (0.61 on average) were 25% off, and 100% had the right sign. So rev-vdW-DF2 missed our pass mark (0.2 eV and 25%, with differences under 50% off and 85% right in sign). Trends between faces are barely tested. No measured case had a halogen, a precursor or a large ligand, or was on Mo or a compound.", "A random 75 early fragments were searched again, about three times as hard and from another seed. In rev-vdW-DF2 that found a state over 0.1 eV lower (3% of a mean formation energy) in 6 of them, by at most 0.8 eV. The larger ones among them had had about 50 to 65 starts on PET-MAD, where later ones have 112."], "first_starts_that_became_something_else_on_PET-MAD": {"CH3CCH* + H*": 1}, "formation_energy_eV": {"reaction": "3 CH4(g) → CH3CCH2* + 3.5 H2(g)", "rev-vdW-DF2": 2.23, "r²SCAN+rVV10": 2.51, "optB88-vdW": 2.22, "RPBE": 3.3, "range": "1.08 eV, 42% of their mean size (0.29 eV without RPBE)", "signs": "agree"}, "in_rev-vdW-DF2": {"bonded": "C to 1 Ti; C to 1 Si and 1 Ti", "bonds_to_the_slab_Å": {"C1–Ti(s)": [2.64], "C4–Si(s)": [1.89], "C4–Ti(s)": [2.53]}, "own_bonds_Å": {"C1–H2": 1.09, "C1–H3": 1.1, "C1–C4": 1.38, "C4–C5": 1.51, "C5–H6": 1.1, "C5–H7": 1.1, "C5–H8": 1.1}, "bader_charge_e": -0.83, "bader_charges_e": {"C1": -0.16, "H2": 0.03, "H3": 0.04, "C4": -0.79, "C5": 0.02, "H6": 0.01, "H7": 0.01, "H8": 0.02}, "work_function_eV": {"clean": 4.95, "with_it": 4.57}, "d_band_centre_of_the_bonded_atoms_when_clean_eV": 1.01, "largest_move_of_a_slab_atom_Å": 0.2, "wavenumbers_cm-1": "107 134 165 201 253 298 398 522 698 873 918 976 1000 1155 1338 1349 1406 1423 1483 2908 2967 2987 2991 3077", "poses_and_their_eV_above_it_on_the_structures_mesh": [["C to 1 Ti; C to 1 Si and 1 Ti", 0.0], ["C to 1 Si and 1 Ti (×2)", 0.11], ["C to 1 Si; C to 1 Si and 1 Ti", 0.27], ["C to 1 Si", 0.35], ["C to 1 Si (×2)", 0.43]], "structure_Å": "C1 0.00 0.00 1.43; H2 -0.90 0.48 1.05; H3 0.47 0.49 2.29; C4 0.33 -1.30 1.11; C5 1.27 -2.03 2.04; H6 1.85 -1.32 2.65; H7 1.97 -2.70 1.52; H8 0.67 -2.66 2.72; Ti(s) 1.23 -0.06 -0.91; Si(s) -0.51 -2.16 -0.34"}, "run_times": ["a search for a fragment's poses with the learned potential PET-MAD (98 atoms): 1,105 s on 16 vCPUs (Intel Xeon).", "relaxations with a learned potential, and not DFT (98 atoms): 24 s on one shared H100.", "rev-vdW-DF2 relaxation of a slab, 6 runs (90 to 98 atoms): 52 to 202 s each on 16 vCPUs (AMD EPYC, Intel Xeon).", "rev-vdW-DF2 single point on a slab, with a search for lower electronic states, 3 runs (90 to 98 atoms): 31 to 318 s each on 16 vCPUs (AMD EPYC, Intel Xeon).", "r²SCAN+rVV10 single point on a slab, with a search for lower electronic states, 2 runs (90 to 98 atoms): 119 to 136 s each on 16 vCPUs (AMD EPYC).", "optB88-vdW single point on a slab, with a search for lower electronic states, 2 runs (90 to 98 atoms): 33 to 130 s each on 16 vCPUs (AMD EPYC, Intel Xeon).", "RPBE single point on a slab, with a search for lower electronic states, 2 runs (90 to 98 atoms): 44 to 102 s each on 16 vCPUs (AMD EPYC, Intel Xeon).", "rev-vdW-DF2 force constants of an adsorbate by finite differences in the DFT code, 2 runs (98 atoms): 361 to 1,105 s each on 16 vCPUs (AMD EPYC, Intel Xeon)."]}